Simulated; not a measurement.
{"formula": "Hf4Fe2In3Sn2", "space_group": "P2/m", "property": "relaxed structure and formation energy", "method": {"name": "r²SCAN", "program": "dft", "known_error": "On magnetic metals in our tests, it missed measured formation enthalpies by 0.08 eV per atom and volumes by 2% on average. Its competing phases and elements may have used any of our builds. Put on one zero, their energies agreed within 0.13 meV per atom in nine of ten, but about one magnetic run in fifty ended in another state."}, "notes": ["A learned potential took the relaxation's first steps, and DFT finished it. No distortion of lower symmetry was looked for, except any that an order of spins or orbitals brings, so the crystal may be unstable against one.", "The values with spin–orbit coupling rest on a further run, with no atom moved and the spins started along c. All the others leave it out.", "The hull is built from a list of measured and predicted phases of these elements, in the same method. Most of those were relaxed by a learned potential and then loosely by DFT, which in a few left the potential's cell as it was.", "In our tests the cohesive energies of 22 transition metals missed by 0.4 eV per atom on average, and a compound carries its elements' errors in proportion.", "The states at the Fermi level are averaged over about 0.1 eV.", "A label such as Hf1 counts that element's sites, in the structure's order.", "Our list of phases has no other structure of this formula, so none was compared.", "r²SCAN puts the magnetic metals Cr, Fe and Co too low in energy beside many of their compounds, so one that has been made can seem unstable, most of all where that element is among its competing phases. In our tests, the formation energies of CoSb, Co₂P, Zr₂Co, HfCo₂, FeGe, FeSi and Cr₃Si lay about 0.1 to 0.2 eV per atom above measured ones, but those of Pt's alloys with Cr or Fe (CrPt₃, FePt, FePt₃ and Fe₃Pt) lay about as far below. r²SCAN puts grey tin, the reference for Sn, about 0.1 eV per atom too far below white tin, the metal (against the real difference in Mehl et al., arXiv:2010.07168). So a metal's formation energy can be about 0.1 eV too high for each Sn atom, as our fit to measured intermetallics also finds, with a wide scatter. That changes its energy above the hull only where elemental Sn is a competing phase.", "r²SCAN can give a metal moments that are too large, or that the real one lacks, and can choose the wrong order."], "structure": {"cell": {"a": 7.393, "b": 3.294, "c": 9.116, "beta": 94.1}, "sites": [["Hf", "2m", 0.2965, 0, 0.5671], ["Hf", "2m", 0.3099, 0, 0.1616], ["Fe", "2n", 0.423, 0.5, 0.3705], ["In", "1b", 0, 0.5, 0], ["In", "2n", 0.3529, 0.5, 0.8654], ["Sn", "2n", 0.0413, 0.5, 0.3322]], "relaxed_in": "r²SCAN", "before_relaxation": {"source": "a calculated one, made by putting other elements into a structure from the Materials Project or the Crystallography Open Database and relaxing it with the learned potential PET-OMat", "space_group": "P2/m", "cell": {"a": 7.492, "b": 3.232, "c": 9.245, "beta": 93.8}, "sites": [["Hf", "2m", 0.3053, 0, 0.567], ["Hf", "2m", 0.3065, 0, 0.1613], ["Fe", "2n", 0.4182, 0.5, 0.3636], ["In", "1b", 0, 0.5, 0], ["In", "2n", 0.3525, 0.5, 0.8658], ["Sn", "2n", 0.0413, 0.5, 0.3356]]}}, "values": {"formation_energy_eV_per_atom": -0.242, "energy_above_hull_meV_per_atom": 55, "cohesive_energy_eV_per_atom": 4.65, "band_gap_eV": 0.0, "states_at_fermi_level_per_eV_per_atom": 0.33, "unenhanced_sommerfeld_coefficient_mJ_per_K2_per_mol_of_atoms": 0.78, "density_g_per_cm3": 10.55, "volume_Å3_per_atom": 20.13, "magnetic_order": "antiferromagnetic", "kind_of_order_is_decided_in_this_method": true, "net_moment_μB_per_formula_unit": 0.0, "formation_energy_with_spin_orbit_eV_per_atom": -0.245, "band_gap_with_spin_orbit_eV": 0.0, "states_at_fermi_level_with_spin_orbit_per_eV_per_atom": 0.33, "dimensions_of_bonding": 3, "is_polar": false, "nearest_neighbours_Å": {"Fe–Fe": 2.55, "Hf–Fe": 2.61, "Fe–In": 2.81, "Fe–Sn": 2.82, "In–In": 2.96}, "neighbours": {"Hf1": "4 Fe (2 at 2.65 and 2 at 2.68 Å), 2 In at 3.18 Å, 4 Sn (2 at 3.18 and 2 at 3.21 Å) and 3 Hf (2 at 3.29 and 1 at 3.33 Å)", "Hf2": "2 Fe at 2.61 Å (78° apart), 6 In (2 at 3.01, 2 at 3.11 and 2 at 3.20 Å), 2 Sn at 3.08 Å and 2 Hf at 3.29 Å", "Fe": "1 Fe at 2.55 Å, 6 Hf (2 at 2.61, 2 at 2.65 and 2 at 2.68 Å), 1 In at 2.81 Å and 1 Sn at 2.82 Å", "In1": "4 In (2 at 2.96 and 2 at 3.29 Å), 2 Sn at 3.02 Å and 4 Hf at 3.11 Å", "In2": "1 Fe at 2.81 Å, 4 In (1 at 2.96, 1 at 3.16 and 2 at 3.29 Å), 6 Hf (2 at 3.01, 2 at 3.18 and 2 at 3.20 Å) and 1 Sn at 3.32 Å", "Sn": "1 Fe at 2.82 Å, 2 In at 3.02 and 3.32 Å, 6 Hf (2 at 3.08, 2 at 3.18 and 2 at 3.21 Å) and 3 Sn (1 at 3.16 and 2 at 3.29 Å)"}, "lowest_mixture_of_other_formulas": [{"formula": "Hf2In5", "space_group": "P4/mbm", "share_of_atoms": 0.382, "formation_energy_eV_per_atom": -0.251, "structure_is_from": "the Materials Project"}, {"formula": "Hf5Sn4", "space_group": "P6_3/mcm", "share_of_atoms": 0.321, "formation_energy_eV_per_atom": -0.436, "structure_is_from": "the Materials Project"}, {"formula": "Hf3Fe8Sn", "space_group": "R3m", "share_of_atoms": 0.273, "formation_energy_eV_per_atom": -0.201, "structure_is_from": "Alexandria"}, {"formula": "HfSn2", "space_group": "P6_222", "share_of_atoms": 0.025, "formation_energy_eV_per_atom": -0.264, "structure_is_from": "the Materials Project"}], "energy_above_that_mixture_meV_per_atom": 55}, "notes_on_the_results": {"notes": ["The formation energy is relative to hcp Hf, ferromagnetic bcc Fe, tetragonal In and grey Sn."]}, "run_times": {"relaxation_and_ground_state": ["r²SCAN single point, 2 runs (11 atoms): 27 s (48 k-points, spin-polarised) and 40 s (216 k-points, light settings) on 4 vCPUs (Intel Xeon).", "r²SCAN single point, 34 runs: from 14 s (11 atoms, 240 k-points, spin-polarised, light settings) to 2.2 min (22 atoms, 216 k-points, spin-polarised) on 16 vCPUs, summing to 29 min.", "r²SCAN relaxation, 3 runs: from 25 s (11 atoms, 168 k-points, 6 steps) to 2.8 min (22 atoms, 216 k-points, spin-polarised, 4 steps) on 16 vCPUs, summing to 3.8 min.", "r²SCAN relaxation, 2 runs (22 atoms, 96 k-points, spin-polarised, 8 steps): 16 to 23 min each on 16 vCPUs (Intel Xeon).", "r²SCAN single point with band energies (22 atoms, 216 k-points, bands at 167 k-points, spin-polarised): 4.1 min on 16 vCPUs (Intel Xeon).", "r²SCAN single point with density of states (22 atoms, 54 k-points, 432-point k-mesh for the density of states, spin-polarised): 2.6 min on 16 vCPUs (Intel Xeon).", "r²SCAN+SOC single point with density of states (22 atoms, 54 k-points, 432-point k-mesh for the density of states): 6.3 min on 16 vCPUs (Intel Xeon).", "Together these used 22 vCPU-hours."]}}